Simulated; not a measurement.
{"title": "HCl breaking the Ge–Ge back bond of (*Ge)₃GeCl, on Ge(111), with one Cl on each top Ge atom", "sort": "cleavage of a back bond", "process": "chemical etching, by neutral molecules or atoms in a vacuum, with no ions, light or solvent", "equation": "(*Ge)₃GeCl + HCl(g) → (*Ge)₂GeCl₂ + *GeH", "notation": "A star marks an atom that is bound to the rest of the solid, a dot a dangling bond, and (g) one molecule or atom in the gas.", "surface": "Ge(111), with one Cl on each top Ge atom.", "molecules": ["HCl, hydrogen chloride"], "series": [{"series": "A molecule breaks one of a surface atom's bonds (the proton's relay: none; the surface: Ge(111), with one Cl on each top Ge atom; the site: 1; the bond: to *Ge (a back bond); the atom's end groups: Cl; the atom's bonds to the solid: 3)", "what_changes": "the etchant", "here": "HCl"}, {"series": "A molecule breaks one of a surface atom's bonds (the etchant: HCl; the proton's relay: none; the atom's end groups: Cl; the atom's bonds to the solid: 3; the kind of bond: one to the solid)", "what_changes": "the surface and its site, and where an atom has unlike bonds the one that breaks", "here": "Ge(111), with one Cl on each top Ge atom; site 1; (*Ge)₃GeCl; bond to *Ge (a back bond)"}, {"series": "A molecule breaks one of a surface atom's bonds (the etchant: HCl; the proton's relay: none; the surface: Ge(111), with one Cl on each top Ge atom; the site: 1; the atom's end groups at first: Cl; the kind of bond: one to the solid; the earlier steps' gas: HCl)", "what_changes": "the number of earlier steps on that atom", "here": "0, (*Ge)₃GeCl, bond to *Ge (a back bond)"}, {"series": "A molecule breaks one of a surface atom's bonds (the etchant: HCl; the proton's relay: none; the surface: Ge(111), with one Cl on each top Ge atom; the site: 1; the atom's end groups at first: Cl; the kind of bond: one to the solid; the earlier steps' gas: Cl₂)", "what_changes": "the number of earlier steps on that atom", "here": "0, (*Ge)₃GeCl, bond to *Ge (a back bond)"}, {"series": "A molecule breaks one of a surface atom's bonds (the etchant: HX; the proton's relay: none; the surface: Ge(111), with one X on each top Ge atom; the site: 1; the bond: to *Ge (a back bond); the atom's end groups: X; the atom's bonds to the solid: 3)", "what_changes": "the halogen X", "here": "Cl"}], "method": {"slab": "The slab was cut from the bulk crystal, with 3 bilayers and an H-capped back. The lowest bilayer and its H are held. For this record DFT relaxed all but the 27 held atoms of the slab's 72 (Ge₅₄H₉Cl₉), in a periodic cell of 12.00 by 12.00 Å at 120° (1.25 nm²) that is 27.5 Å high.", "dft": "Plane-wave PAW DFT, with a cutoff of 510 eV (around which the plane waves fade out), a 2×2 mesh of k-points shifted from Γ by 0.5 and 0.5 of a step, Gaussian smearing of 0.01 eV and a dipole correction. Each gas is one molecule in a box, at the same cutoff. Structures were converged on r²SCAN+rVV10's own forces, to 0.03 eV/Å unless a doubt says otherwise, by our optimiser, in which a learned potential only chooses the next point. Each energy is then a single point with a search for lower electronic states, magnetic ones included. The values in HSE06-D3(BJ), rev-vdW-DF2, RPBE and ωB97M-V are such single points on r²SCAN+rVV10's structures, and not those methods' own minima or saddles. RPBE has no dispersion term, so can put a state that dispersion binds, as it does a large adsorbed molecule, far too high.", "search": "Paths were searched with the potential PET-MAD (PET-MAD-S 1.6, learned from r²SCAN without spin), with D3(BJ) added. From 3 choices of reacting atoms it relaxed 112 poses with the bonds half made, tried to climb from 16 of them to saddles, and drove the bonds from 10 other starts, and found 26 paths, repeats included. 2 of the lowest paths were then tried in DFT. The record gives one that runs downhill from the gas if there is one, and otherwise the lowest, preferring those without side reactions. Each saddle has a negative curvature in DFT, and was followed down on both sides. A lower path, or another reaction altogether, may exist. Any barrier between the gas and the path's start wasn't searched for in DFT. Beside those counts, a second search from 36 new starts, with another learned potential, offered DFT one further path. The lowest product was also sought by a second search, from new starts.", "zero_point_terms": "They are harmonic, from the vibrations of 10 atoms at and around the reacting bonds, with all the others held.", "warnings": "The optimiser's points go through the program's interface for dynamics, which can warn of a trajectory's energy whenever the search jumps to an unrelated structure. A real change of electronic state at a given structure shows against its single point, and is then listed as a doubt."}, "known_errors": ["Where 17 saddles from the same search were set against experiments, mostly for small molecules on silicon and metals, r²SCAN+rVV10's energy from the gas was off by 0.38 eV on average (70% of their mean size), and too low in 16. Against seven measured activation energies of eliminations from silanes, halodisilanes and germanes in the gas, r²SCAN+rVV10 with zero-point terms was off by 0.18 eV on average (8%), and missed our mark on the changes between like reactions (0.28 eV off, or about 100% of their mean size). On those molecules ωB97M-V (7%) and CCSD(T) (5%) met our marks. The highest step of one atom's removal didn't predict the measured activation energies of eight whole etches of Si and SiO₂, and missed our mark. Three of those, all by halogens or their atoms, had a stage for which no path to a stable product was found, and the other five were off by 0.8 eV on average (about 80%).", "In a random 44 steps with a whole barrier, a harder search from another seed moved that by a mean 0.04 eV (3%), and lowered no highest saddle by over 0.05 eV, but in two it found only a barrier 0.3 or 0.5 eV (5 or 48%) higher. Of eight with a partial or stray path, it lowered one by 1.05 eV (75% of those barriers' mean). Of 11 with no barrier, it gave a saddle in one. ", "Energies are electronic ones, extrapolated to no smearing, with no zero-point, thermal or entropy terms and no spin–orbit coupling. They hold for this slab and coverage, and the slab's size wasn't varied for this case."], "reacting_bonds": {"mechanism_searched": "The reacting Ge atom gains Cl, and the Ge atom from which it parts gains H.", "site_and_mechanism": "directly", "bonds_to_form": ["Ge46–Cl73", "Ge37–H74"], "bonds_to_break": ["Cl73–H74", "Ge46–Ge37"]}, "outcome": "One saddle was found on the path.", "values": [{"quantity": "barrier", "definition": "The energy of the saddle less that of the path's start.", "eV": {"r²SCAN+rVV10": 2.53, "HSE06-D3(BJ)": 2.67, "rev-vdW-DF2": 2.41, "RPBE": 3.13, "ωB97M-V": 2.83}, "agreement": "The slab's 4 methods with dispersion span 0.42 eV, or 17% of r²SCAN+rVV10's value.", "zero_point_term_to_add_eV": {"r²SCAN+rVV10": -0.06}}, {"quantity": "saddle's energy from the gas", "definition": "The energy of the saddle less that of the reactants apart. It's negative where the saddle lies below the gas's level.", "eV": {"r²SCAN+rVV10": 2.38, "HSE06-D3(BJ)": 2.51, "rev-vdW-DF2": 2.27, "RPBE": 3.18, "ωB97M-V": 2.69}, "agreement": "The slab's 4 methods with dispersion agree on the sign, and span 0.42 eV, or 18% of r²SCAN+rVV10's value. RPBE, without dispersion, has the same sign as r²SCAN+rVV10.", "zero_point_term_to_add_eV": {"r²SCAN+rVV10": -0.04}}, {"quantity": "reverse barrier", "definition": "The energy of the saddle less that of the path's end.", "eV": {"r²SCAN+rVV10": 1.24, "HSE06-D3(BJ)": 1.31, "rev-vdW-DF2": 1.09, "RPBE": 1.13, "ωB97M-V": 1.59}, "agreement": "The slab's 4 methods with dispersion span 0.50 eV, or 40% of r²SCAN+rVV10's value.", "zero_point_term_to_add_eV": {"r²SCAN+rVV10": -0.1}}, {"quantity": "largest rise", "definition": "Each method's own largest rise from one state to a later one, between the reactants and the products, among the states that it calculated. In r²SCAN+rVV10 it's from the path's start to the saddle.", "eV": {"r²SCAN+rVV10": 2.53, "HSE06-D3(BJ)": 2.67, "rev-vdW-DF2": 2.41, "RPBE": 3.18, "ωB97M-V": 2.83}, "agreement": "The slab's 4 methods with dispersion span 0.42 eV, or 17% of r²SCAN+rVV10's value.", "zero_point_term_to_add_eV": {"r²SCAN+rVV10": -0.06}}, {"quantity": "adsorption energy", "definition": "The energy of the path's start less that of the reactants apart. It's negative where the gas binds, before it reacts. Only places near the reacting sites were searched.", "eV": {"r²SCAN+rVV10": -0.15, "HSE06-D3(BJ)": -0.16, "rev-vdW-DF2": -0.13, "RPBE": 0.05, "ωB97M-V": -0.15}, "agreement": "The slab's 4 methods with dispersion agree on the sign, and span 0.03 eV, or 20% of r²SCAN+rVV10's value. RPBE, without dispersion, has the opposite sign to r²SCAN+rVV10.", "zero_point_term_to_add_eV": {"r²SCAN+rVV10": 0.02}}, {"quantity": "reaction energy", "definition": "The energy of the path's end less that of the reactants apart. It's negative where the step releases energy. The product is the minimum in which this path ends, and may not be the lowest.", "eV": {"r²SCAN+rVV10": 1.14, "HSE06-D3(BJ)": 1.2, "rev-vdW-DF2": 1.18, "RPBE": 2.05, "ωB97M-V": 1.09}, "agreement": "The slab's 4 methods with dispersion agree on the sign, and span 0.11 eV, or 10% of r²SCAN+rVV10's value. RPBE, without dispersion, has the same sign as r²SCAN+rVV10.", "zero_point_term_to_add_eV": {"r²SCAN+rVV10": 0.06}}], "rate_constants": {"about": "log₁₀ of rates in s⁻¹ over one saddle at one site, by harmonic transition-state theory. Each takes its method's energies, and r²SCAN+rVV10's quantum vibrations of the atoms that the zero-point terms cover, with those under 50 cm⁻¹ raised to that. The spread is that of the methods with dispersion. It isn't the whole error, since tunnelling, other paths, anharmonic motion and the other atoms' entropy are left out. None is given where a barrier is too low for the theory, or from a molecule that the method binds by under 3kT. They haven't been checked against measurements, and aren't rates of growth or etching.", "tables": [{"of": "From the gas over the saddle. It's for a free site and an ideal gas at 1 Torr, and holds while adsorbed molecules mostly desorb again. None is given where they would mostly fill the site.", "rates": [{"celsius": 25, "log10_per_second": {"r²SCAN+rVV10": -37.1, "HSE06-D3(BJ)": -39.3, "rev-vdW-DF2": -35.3, "RPBE": -50.7, "ωB97M-V": -42.3}, "spread_in_decades": 7.0}, {"celsius": 250, "log10_per_second": {"r²SCAN+rVV10": -20.1, "HSE06-D3(BJ)": -21.4, "rev-vdW-DF2": -19.1, "RPBE": -27.9, "ωB97M-V": -23.1}, "spread_in_decades": 4.0}, {"celsius": 600, "log10_per_second": {"r²SCAN+rVV10": -11.0, "HSE06-D3(BJ)": -11.7, "rev-vdW-DF2": -10.3, "RPBE": -15.6, "ωB97M-V": -12.7}, "spread_in_decades": 2.4}]}, {"of": "From the path's start over the saddle. The molecule can desorb instead, so this doesn't rank gases by how readily they react.", "rates": [{"celsius": 25, "log10_per_second": {"r²SCAN+rVV10": -30.8, "HSE06-D3(BJ)": -33.1, "rev-vdW-DF2": -28.7, "RPBE": null, "ωB97M-V": -35.9}, "spread_in_decades": 7.2}, {"celsius": 250, "log10_per_second": {"r²SCAN+rVV10": null, "HSE06-D3(BJ)": -14.4, "rev-vdW-DF2": null, "RPBE": null, "ωB97M-V": null}}]}, {"of": "Backwards from the path's end over the saddle.", "rates": [{"celsius": 25, "log10_per_second": {"r²SCAN+rVV10": -6.6, "HSE06-D3(BJ)": -7.8, "rev-vdW-DF2": -4.1, "RPBE": -4.7, "ωB97M-V": -12.6}, "spread_in_decades": 8.5}, {"celsius": 250, "log10_per_second": {"r²SCAN+rVV10": 1.9, "HSE06-D3(BJ)": 1.3, "rev-vdW-DF2": 3.4, "RPBE": 3.0, "ωB97M-V": -1.5}, "spread_in_decades": 4.9}, {"celsius": 600, "log10_per_second": {"r²SCAN+rVV10": 6.5, "HSE06-D3(BJ)": 6.1, "rev-vdW-DF2": 7.4, "RPBE": 7.1, "ωB97M-V": 4.5}, "spread_in_decades": 2.9}]}]}, "notes": ["A separate search over sites and conformers found no product of this equation alone that lies more than 0.05 eV below this path's."], "states": {"about": "All of these are r²SCAN+rVV10's, unless a key names another method. An atom's number is its place in the cell, and a bonded neighbour is any atom within about 1.3 times the sum of the covalent radii, which at a saddle can be a mere contact. Energies count from the surface before the step, with any arriving gas far away. An imaginary wavenumber is from DFT's curvature along a direction that the optimiser's model gave, so its size is a lower limit. Stiff vibrations are the harmonic ones above 1300 cm⁻¹, of the atoms around the reacting bonds alone. Bader's charges are left out where their basins were doubtful, and on a slab with covalent bonds between like atoms, where their signs can mislead. Löwdin's are on another scale, and are too positive by the electrons that their orbitals miss, as their mean shows. A slab's gap and edges are those of the whole thin slab at its k-points, surface states and underside included, so they aren't the material's own. Those points omit Γ, so they can overstate even the slab's gap, and serve only to compare states. Where a molecule has no bound empty level, its LUMO is a state of its box. The dipole is the whole cell's, and is positive where its positive end is on top.", "in_order": [{"state": "the surface before the step", "is": "a minimum", "lengths_Å": {"Ge46–Ge37": 2.44}, "bonded_neighbours_Å": {"Ge37": "Ge52 2.44, Ge47 2.44, Ge46 2.44, Ge28 2.45", "Ge46": "Cl64 2.15, Ge40 2.44, Ge39 2.44, Ge37 2.44"}, "loewdin_charges_e": {"Ge37": -0.02, "Ge46": 0.34, "mean of all atoms": 0.03}, "gap_eV": {"r²SCAN+rVV10": 1.37, "HSE06-D3(BJ)": 1.73}, "band_edges_from_the_vacuum_eV": {"r²SCAN+rVV10": {"highest_filled": -6.27, "lowest_empty": -4.9}, "HSE06-D3(BJ)": {"highest_filled": -6.52, "lowest_empty": -4.79}}, "dipole_e_Å": -1.16}, {"state": "the arriving gas", "is": "a molecule of HCl", "lengths_Å": {"Cl73–H74": 1.28}, "stiff_vibrations_per_cm": [2972], "bonded_neighbours_Å": {"Cl73": "H74 1.28", "H74": "Cl73 1.28"}, "loewdin_charges_e": {"Cl73": -0.19, "H74": 0.28, "mean of all atoms": 0.05}, "homo_lumo_gap_eV": {"r²SCAN+rVV10": 7.77, "HSE06-D3(BJ)": 8.29}}, {"state": "the path's start", "is": "a minimum", "energy_eV": -0.15, "lengths_Å": {"Ge46–Cl73": 5.57, "Ge37–H74": 4.58, "Cl73–H74": 1.28, "Ge46–Ge37": 2.44}, "stiff_vibrations_per_cm": [2923], "bonded_neighbours_Å": {"Ge37": "Ge52 2.44, Ge47 2.44, Ge46 2.44, Ge28 2.45", "Ge46": "Cl64 2.16, Ge40 2.44, Ge39 2.44, Ge37 2.44", "Cl73": "H74 1.28", "H74": "Cl73 1.28"}, "loewdin_charges_e": {"Ge37": -0.03, "Ge46": 0.34, "Cl73": -0.19, "H74": 0.26, "mean of all atoms": 0.03}, "gap_eV": {"r²SCAN+rVV10": 1.37, "HSE06-D3(BJ)": 1.73}, "dipole_e_Å": -1.38}, {"state": "the saddle", "is": "a saddle", "energy_eV": 2.38, "lengths_Å": {"Ge46–Cl73": 2.33, "Ge37–H74": 1.78, "Cl73–H74": 1.51, "Ge46–Ge37": 3.05}, "angles_deg": {"H74–Cl73–Ge46": 67, "Ge37–Ge46–Cl73": 74, "Cl73–H74–Ge37": 173, "Ge46–Ge37–H74": 46}, "imaginary_wavenumber_per_cm": 560, "bonded_neighbours_Å": {"Ge37": "H74 1.78, Ge28 2.43, Ge47 2.44, Ge52 2.44, Ge46 3.05", "Ge46": "Cl64 2.21, Cl73 2.33, Ge39 2.45, Ge40 2.45, Ge37 3.05", "Cl73": "H74 1.51, Ge46 2.33", "H74": "Cl73 1.51, Ge37 1.78"}, "loewdin_charges_e": {"Ge37": -0.19, "Ge46": 0.49, "Cl73": -0.02, "H74": 0.15, "mean of all atoms": 0.03}, "gap_eV": {"r²SCAN+rVV10": 1.25, "HSE06-D3(BJ)": 1.65}, "dipole_e_Å": -1.1}, {"state": "the path's end", "is": "a minimum", "energy_eV": 1.14, "lengths_Å": {"Ge46–Cl73": 2.15, "Ge37–H74": 1.54, "Cl73–H74": 2.77, "Ge46–Ge37": 3.43}, "stiff_vibrations_per_cm": [1989], "bonded_neighbours_Å": {"Ge37": "H74 1.54, Ge28 2.41, Ge47 2.42, Ge52 2.42", "Ge46": "Cl73 2.15, Cl64 2.16, Ge39 2.47, Ge40 2.47", "Cl73": "Ge46 2.15", "H74": "Ge37 1.54"}, "loewdin_charges_e": {"Ge37": 0.1, "Ge46": 0.55, "Cl73": -0.17, "H74": -0.07, "mean of all atoms": 0.03}, "gap_eV": {"r²SCAN+rVV10": 1.3, "HSE06-D3(BJ)": 1.7}, "dipole_e_Å": -1.16}]}, "structures": {"about": "Positions in Å of the reacting groups and the atoms that hold them, with the vacuum along +z. The minima and saddles are r²SCAN+rVV10's. The slab is periodic in its plane, so two bonded atoms may be printed a cell apart.", "the path's start": "Ge28 2.00 8.08 11.61; Ge37 2.01 8.08 14.06; Ge39 4.01 4.61 14.06; Ge40 6.01 8.08 14.06; Ge46 4.01 6.92 14.83; Ge47 2.01 10.39 14.83; Ge52 0.01 6.92 14.84; Cl64 4.01 6.92 16.99; Cl73 2.08 8.13 19.92; H74 2.00 8.06 18.64", "the saddle": "Ge28 2.03 8.07 11.61; Ge37 2.10 8.03 14.04; Ge39 4.00 4.54 14.14; Ge40 6.07 8.12 14.14; Ge46 4.51 6.63 15.29; Ge47 1.95 10.36 14.74; Ge52 0.01 6.98 14.74; Cl64 5.84 5.86 16.87; Cl73 3.21 7.38 17.07; H74 2.62 7.72 15.71", "the path's end": "Ge28 1.93 8.13 11.52; Ge37 1.96 8.11 13.94; Ge39 4.08 4.55 14.18; Ge40 6.10 8.05 14.18; Ge46 4.61 6.58 15.48; Ge47 2.07 10.37 14.81; Ge52 0.06 6.88 14.81; Cl64 5.83 5.87 17.11; Cl73 3.10 7.45 16.76; H74 3.29 7.34 13.99"}, "run_times": ["search for the step's paths with the learned potential PET-MAD and D3(BJ) (74 atoms): 862 s on 16 vCPUs (AMD EPYC).", "starts for a second search with the learned potential PET-MAD and D3(BJ) (74 atoms): 171 s on 8 vCPUs (AMD EPYC).", "searches for saddles and their ends with a learned potential, and not DFT (74 atoms): 10 s on one shared H100.", "single points on a second search's paths with the learned potential PET-MAD and D3(BJ) (74 atoms): 23 s on 4 vCPUs (AMD EPYC).", "r²SCAN+rVV10 relaxation, with the learned potential PET-MAD choosing the steps, 5 runs (72 to 74 atoms): 47 to 108 s each on 16 vCPUs (AMD EPYC).", "r²SCAN+rVV10 single point, with a search for lower electronic states, 8 runs (72 to 74 atoms): 97 to 229 s each on 16 vCPUs (AMD EPYC, Intel Xeon).", "r²SCAN+rVV10 relaxation of a molecule in the DFT code, with the learned potential PET-MAD choosing the steps (2 atoms): 11 s on 8 vCPUs (AMD EPYC).", "r²SCAN+rVV10 single point of a molecule in the DFT code, with a search for lower electronic states (2 atoms): 14 s on 8 vCPUs (AMD EPYC).", "r²SCAN+rVV10 search for saddles and their ends in the DFT code, with the learned potential PET-MAD choosing the steps (74 atoms): 895 s on 16 vCPUs (Intel Xeon).", "search for the lowest product with the learned potential PET-MAD and D3(BJ) (74 atoms): 176 s on 16 vCPUs (Intel Xeon).", "first guesses at the step's saddles with the learned potential PET-MAD and D3(BJ) (74 atoms): 148 s on 16 vCPUs (Intel Xeon).", "relaxations with a learned potential, and not DFT (74 atoms): 34 s on one shared H100.", "checks of the proposed structures with the learned potential PET-MAD and D3(BJ) (74 atoms): 18 s on 8 vCPUs (AMD EPYC).", "rev-vdW-DF2 single point of a molecule in the DFT code, with a search for lower electronic states (2 atoms): 8 s on 8 vCPUs (AMD EPYC).", "RPBE single point of a molecule in the DFT code, with a search for lower electronic states (2 atoms): 5 s on 8 vCPUs (AMD EPYC).", "HSE06-D3(BJ) single point of a molecule in the DFT code, with a search for lower electronic states (2 atoms): 11 s on 8 vCPUs (AMD EPYC).", "ωB97M-V single point of a molecule in the DFT code, with a search for lower electronic states (2 atoms): 29 s on 8 vCPUs (AMD EPYC).", "rev-vdW-DF2 single point, with a search for lower electronic states (72 atoms): 63 s on 16 vCPUs (AMD EPYC).", "RPBE single point, with a search for lower electronic states (72 atoms): 58 s on 16 vCPUs (AMD EPYC).", "HSE06-D3(BJ) single point, with a search for lower electronic states (72 atoms): 20 s on one H200.", "ωB97M-V single point, with a search for lower electronic states (72 atoms): 50 s on one H200.", "rev-vdW-DF2 single points on 3 structures in the DFT code, with a search for lower electronic states (74 atoms): 402 s on 16 vCPUs (AMD EPYC).", "RPBE single points on 3 structures in the DFT code, with a search for lower electronic states (74 atoms): 191 s on 16 vCPUs (AMD EPYC).", "HSE06-D3(BJ) single points on 3 structures in the DFT code, with a search for lower electronic states (74 atoms): 58 s on one H200.", "ωB97M-V single points on 3 structures in the DFT code, with a search for lower electronic states (74 atoms): 154 s on one H200.", "r²SCAN+rVV10 force constants by finite differences in the DFT code, 4 runs (72 to 74 atoms): 492 to 1,100 s each on 16 vCPUs (AMD EPYC, Intel Xeon).", "r²SCAN+rVV10 force constants by finite differences in the DFT code (2 atoms): 21 s on 8 vCPUs (AMD EPYC)."]}